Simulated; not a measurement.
{"formula": "Li5Ni3Co2O10", "space_group": "P-1", "property": "refractive index and optical absorption", "method": {"name": "r²SCAN+U by independent particles, moved to HSE06's gap, without excitons, local fields, phonons or spin–orbit coupling", "program": "dft", "known_error": "We have no test on magnets, and in our tests on 54 other crystals with direct gaps over 1.2 eV, it missed the refractive index measured below the gap by 3% on average."}, "notes": ["HSE06 can hold up moments and open a false gap in a compound that is really a metal, as many with one d electron or a mixed valence are.", "The onsets share the error of HSE06's gap. In our tests on 44 magnetic insulators of 3d metals, HSE06 missed the measured gap, mostly an edge of absorption, by 0.7 eV on average, and was usually too wide.", "The remaining notes are on the crystal's structure and ground state.", "In our tests on oxides, the gap in r²SCAN with a U missed measured ones by 0.5 eV on average, and was about as often too wide as too narrow.", "r²SCAN+U can choose the wrong magnetic order, or give one to a crystal that really has none."], "caution": "Some of these results are doubtful; see the notes after them.", "structure": {"cell": {"a": 4.974, "b": 4.981, "c": 7.533, "alpha": 109.06, "beta": 101.3, "gamma": 100.72}, "sites": [["Li", "1a", 0, 0, 0], ["Li", "2i", 0.1135, 0.2137, 0.7151], ["Li", "2i", 0.2892, 0.5958, 0.0948], ["Ni", "1f", 0.5, 0, 0.5], ["Ni", "2i", 0.1939, 0.3941, 0.3966], ["Co", "2i", 0.3999, 0.8077, 0.8062], ["O", "2i", 0.0752, 0.6167, 0.8426], ["O", "2i", 0.1763, 0.8098, 0.566], ["O", "2i", 0.284, 0.0098, 0.2621], ["O", "2i", 0.3696, 0.1727, 0.9551], ["O", "2i", 0.4489, 0.4317, 0.6578]], "relaxed_in": "r²SCAN+U (U = 2.4 eV on Ni and 2.3 eV on Co)", "starting_structure": "a calculated one from the Materials Project"}, "values": {"refractive_index_at_long_wavelengths": 2.97, "electronic_permittivity": 9.13, "refractive_index_at_589_nm": 2.22, "refractive_index_at_589_nm_by_polarisation": {"at 39° from a": 0.16, "at 38° from b": 3.17, "at 41° from c": 3.35}, "birefringence_at_long_wavelengths": 1.258, "birefringence_at_589_nm": 3.189, "abbe_number": null, "onset_of_direct_absorption_at_1_per_μm_eV": 1.46, "onset_above_band_gap_eV": 0.01, "onset_of_direct_absorption_at_10_per_μm_eV": 1.46, "direct_absorption_at_589_nm_per_μm": 14, "efficiency_of_an_ideal_solar_cell_0.5_μm_thick_by_direct_absorption_percent": 32.4}, "ground_state": {"method": "r²SCAN+U", "program": "dft", "energy_above_hull_meV_per_atom": 43, "magnetic_order": "antiferromagnetic"}, "notes_on_the_results": {"notes": ["Every transition is moved up by 0.86 eV, which makes the least direct gap 1.46 eV, as in HSE06. That is also its band gap, to within 0.02 eV.", "The transition across r²SCAN+U's least direct gap is weak: its Kane energy 2|p|²/m is 0.42 eV, as a mean over polarisations. No transition at that point up to 3.0 eV higher has a mean Kane energy of 1 eV. But absorption is strong just above that gap, so the transition across the least direct gap doesn't describe the edge.", "Some polarisation reaches 1 per μm at 1.46 eV, and at 1.55 eV all of them do, a spread of 0.09 eV. The first polarisation lies at 39° from a and the last at 25° from b, 90° apart.", "Up to 8 eV, the mean ε₂, smoothed by 0.1 eV, has peaks of 19 at 1.6 eV and 6.5 at 3.6 eV.", "Light of 589 nm lies above the direct gap, so the index there is the real part of a complex one, which we haven't tested and which can change fast with the wavelength. The mean index rises by 0.6740 from 656 to 486 nm, for an Abbe number of 1.8, which doesn't count, since the crystal absorbs at or near those wavelengths.", "The mean indices, the absorption, its onsets and the efficiency are from n and k averaged over the three principal polarisations, whose permittivities are the eigenvalues of the complex tensor. The electronic permittivity is the mean of those eigenvalues in the static limit, and so needn't be the mean index squared. At 589 nm the three polarisations have indices of 0.16, 3.17 and 3.35, and coefficients 4πk/λ of 35, 0.63 and 5.9 per μm. The onsets that are given for single polarisations are for linear ones, which needn't be these. Where the polarisations differ much, a real film or powder can be far from their mean, depending on its grains' size and orientation. For the first polarisation, ε₁ is negative, and a flat face would reflect 84% of the light, so the coefficient says how fast light dies away inside the crystal, and not how much of a beam is absorbed. Strong transitions at lower photon energies push at least one polarisation's ε₁ near or below zero there. Local fields and those transitions' lifetimes would move and weaken that resonance, so the values at this wavelength are only rough.", "Sunlight (AM1.5G) offers 30.7 mA/cm² above the band gap of 1.45 eV, of which a film 500 nm thick on a mirror, with no reflection at its front, absorbs 30.5. With only the radiative loss of a perfect absorber with that gap, a film's efficiency would be 32.4%. That is as uncertain as the absorption near the edge.", "The shift exceeds the gap that it corrects, so the strength of the absorption near the edge is uncertain. Where that absorption is strong, the index is uncertain too, even at long wavelengths. In a magnet one shift for all transitions is crude, and those within an ion's own shell, which colour many such crystals, are missing.", "The remaining notes are on the crystal's structure and ground state.", "The crystal's relaxation began in space group P1 with 20 atoms in the primitive cell, and ended within 0.03 Å of the higher symmetry of space group P-1.", "Another structure of this formula, one from the Materials Project in space group P2/m, lies 32 meV per atom below the crystal."]}, "run_times": {"this_property": ["HSE06 single point with band energies (40 atoms, 24 k-points, bands at 10 k-points, spin-polarised): 4.9 min on 16 vCPUs (Intel Xeon).", "r²SCAN+U single point with independent-particle optics (40 atoms, 140 k-points, 70-point k-mesh for the optics, 301 bands, k·p interpolation between the k-points, spin-polarised): 5.9 min on 16 vCPUs (Intel Xeon).", "r²SCAN+U single point with independent-particle optics (40 atoms, 140 k-points, 1 k-point for the optics, 97 empty bands, spin-polarised): 3.7 min on 16 vCPUs (Intel Xeon).", "Together these used 3.9 vCPU-hours."]}}